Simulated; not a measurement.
{"formula": "NaLuS2", "space_group": "R-3m", "property": "point defect", "of": {"defect": "Ni on Lu's site"}, "method": {"name": "DD-RSH-CAM supercell at one k-point, with the atoms held where r²SCAN left them after a search in PBEsol, and corrected for its size", "program": "VASP 6.6.1, with our DFT code for the band gap and the permittivities, and pydefect 0.10.1 for the correction", "known_error": "Only four levels of V to Ni in semiconductors were checked, which were 0.5 eV from measured ones on average and up to 1.2."}, "notes": ["Charges from +1 to −3 were calculated, in a supercell of 48 atoms whose images lie 10.4 Å apart. There, at one mean-value k-point, away from Γ, VASP relaxed 24 defect structures with PBEsol, and then, with r²SCAN, the best at each charge that the defect held. A relaxation stops, often at its first step in the second functional, once it is predicted to gain under 4 meV more in the first or 8 meV in the second, and that gain is counted. One that runs out of steps may have up to 50 meV left. The size correction (after Kumagai and Oba) uses a static permittivity of 8.2 to 14.1 by axis.", "Where Ni has a partly filled d or f shell, its levels are less sure, since its structures and spins come from semilocal functionals, and a hybrid too can misplace such a shell.", "Only the nearest neighbours are listed, so longer bonds may be left out.", "The remaining notes are on the crystal's structure and ground state.", "The gap in r²SCAN is typically 20 to 30% too narrow, by our tests."], "values": {"host_band_gap_eV": 4.01, "stable_charges": [0, -1], "transition_levels": [{"charges": "0/-1", "above_valence_band_eV": 0.49, "below_conduction_band_eV": 3.52}]}, "structure": {"cell": {"a": 3.886, "c": 19.825}, "sites": [["Na", "3a", 0, 0, 0], ["Lu", "3b", 0, 0, 0.5], ["S", "6c", 0, 0, 0.2414]], "relaxed_in": "r²SCAN", "starting_structure": "a measured one from the Crystallography Open Database"}, "ground_state": {"method": "r²SCAN", "program": "our DFT code", "energy_above_hull_meV_per_atom": 0, "magnetic_order": "none"}, "notes_on_the_results": {"notes": ["VASP then ran DD-RSH-CAM on five of the defect's structures and on the perfect cell, with the atoms held. Those are the states that were stable in r²SCAN or might become so, with any other spin that lay lowest in PBEsol but that neither of the two could hold, and the hybrid hasn't tested any other charge. The valence-band top is the perfect cell's highest level, moved by r²SCAN's step from its k-point to the true top, and the gap of 4.0 eV is DD-RSH-CAM's by our DFT code. DD-RSH-CAM's share of exact exchange falls from 100% at short range to 21% at long range, which is the inverse of the crystal's electronic permittivity, and is half way between at 0.4 Å.", "As the Fermi level rises through the gap, the defect's charge goes from 0 to −1. (0/−1) lies 0.49 eV above the valence-band top and 3.52 eV below the conduction-band bottom. No positive state was found to be stable in the gap.", "Counting from the valence-band top, the study from r²SCAN's energies, in HSE06's gap of 3.3 eV, has (+1/0) at 0.70 eV; (0/−1) at 0.95 eV; (−1/−2) at 2.95 eV. That puts (+1/0) 2.58 eV, (0/−1) 2.33 eV and (−1/−2) 0.32 eV below HSE06's conduction-band bottom.", "At a charge of −1, with two unpaired electrons and 94% of the atoms' spin on one Ni, it has 6 S at 2.56 to 2.62 Å, where Lu had 6 S at 2.69 Å. At a charge of 0, with one unpaired electron and 74% of the atoms' spin on one Ni, it has 6 S at 2.39 to 2.69 Å, where Lu had 6 S at 2.69 Å."]}, "run_times": {"this_property": ["Our DFT code, r²SCAN DFPT permittivity and Born charges with their ground state (4 atoms, 108 k-points, further k-points of its own for the field's response): 9 s on 4 vCPUs (AMD EPYC).", "Our DFT code, RPA@r²SCAN dielectric matrix at one q-point with its ground state (4 atoms, 4 k-points, 776 empty bands, 150 eV screening cutoff): 4 s on 4 vCPUs (AMD EPYC).", "Our DFT code, DD-RSH-CAM single point (4 atoms, 108 k-points): 27 s on 16 vCPUs (AMD EPYC).", "Our DFT code, r²SCAN single point (4 atoms, 108 k-points): 4 s on 4 vCPUs (Intel Xeon).", "Our DFT code, HSE06 single point (4 atoms, 108 k-points): 8 s on 16 vCPUs (AMD EPYC).", "Our DFT code, r²SCAN single point with band energies (4 atoms, 256 k-points, bands at 4 k-points): 8 s on 4 vCPUs (Intel Xeon).", "Our DFT code, r²SCAN DFPT Γ-point phonons, permittivity and Born charges with their ground state (4 atoms, 108 k-points, further k-points of its own for the field's response): 42 s on 4 vCPUs (Intel Xeon).", "pydefect, finite-size charge corrections, 28 runs: 1 to 4 s each on 4 vCPUs, summing to 83 s.", "Its runs, timed or not, include those on the perfect crystal, and the semilocal search for the defect's structures."]}}